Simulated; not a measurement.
{"formula": "CaCuO(AsO4)", "space_group": "P2_12_12_1", "property": "relaxed structure and formation energy", "method": {"name": "r²SCAN", "program": "dft", "known_error": "On oxides and halides in our tests, it missed measured formation enthalpies by 0.07 eV per atom and volumes by 1% on average. Its competing phases and elements may have used any of our builds. Put on one zero, their energies agreed within 0.13 meV per atom in nine of ten, but about one magnetic run in fifty ended in another state."}, "notes": ["The hull is built from a list of measured and predicted phases of these elements, in the same method. Most of those were relaxed by a learned potential and then loosely by DFT, which in a few left the potential's cell as it was.", "In our tests the cohesive energies of 22 transition metals missed by 0.4 eV per atom on average, and a compound carries its elements' errors in proportion.", "A label such as O1 counts that element's sites, in the structure's order.", "The formation energy is relative to fcc Ca, fcc Cu, black As (not its usual form) and O₂ molecules.", "Our list of phases has no other structure of this formula, so none was compared.", "In our tests on oxides and fluorides of Cu or Ag that is beyond divalent, the gap in r²SCAN was typically 45 to 65% narrower than HSE06's, which may itself be too wide."], "caution": "Some of these results are doubtful; see the notes after them.", "values": {"formation_energy_eV_per_atom": -1.69, "energy_above_hull_meV_per_atom": 71, "cohesive_energy_eV_per_atom": 4.57, "band_gap_eV": 0.78, "gap_is_direct": false, "least_direct_gap_eV": 0.84, "density_g_per_cm3": 4.28, "volume_Å3_per_atom": 12.53, "magnetic_order": "none", "dimensions_of_bonding": 3, "is_polar": false, "nearest_neighbours_Å": {"As–O": 1.67, "Cu–O": 1.81, "Ca–O": 2.38}, "neighbours": {"Ca": "7 O at 2.38 to 2.62 Å", "Cu": "6 O (4 at 1.81 to 1.88 and 2 at 2.45 to 2.58 Å)", "As": "4 O (3 at 1.67 and 1 at 1.77 Å) [AsO₄ tetrahedron, angles 102 to 118°]", "O1": "2 Cu at 1.81 Å (101° apart) and 1 Ca at 2.38 Å", "O2": "1 As at 1.77 Å and 2 Cu at 1.87 and 1.88 Å", "O3": "1 As at 1.67 Å and 2 Ca at 2.38 and 2.49 Å", "O4 and O5": "1 As at 1.67 Å, 2 Ca at 2.40 to 2.62 Å and 1 Cu at 2.45 to 2.58 Å"}, "shortest_distances_of_other_pairs_Å": {"Cu–Cu": 2.8, "Ca–Cu": 3.39}, "lowest_mixture_of_other_formulas": [{"formula": "Ca2As2O7", "space_group": "P-1", "share_of_atoms": 0.688, "formation_energy_eV_per_atom": -2.277, "structure_is_by_analogy": true}, {"formula": "Cu3O4", "space_group": "P2_1/c", "share_of_atoms": 0.292, "formation_energy_eV_per_atom": -0.668, "structure_is_by_analogy": true}, {"formula": "O2", "space_group": "C2/m", "share_of_atoms": 0.021, "formation_energy_eV_per_atom": -0.028, "structure_is_from": "the Materials Project"}], "energy_above_that_mixture_meV_per_atom": 71}, "structure": {"cell": {"a": 5.605, "b": 7.595, "c": 9.421}, "sites": [["Ca", "4a", 0.0188, 0.2068, 0.1702], ["Cu", "4a", 0.2481, 0.7497, 1], ["As", "4a", 0.0182, 0.5564, 0.6949], ["O", "4a", 0.0018, 0.1394, 0.4171], ["O", "4a", -0.0022, 0.8538, 0.8973], ["O", "4a", 0.0802, 0.7128, 0.5753], ["O", "4a", 0.2524, 0.0692, 0.7314], ["O", "4a", 0.2456, 0.4606, 0.3022]], "relaxed_in": "r²SCAN", "before_relaxation": {"source": "a calculated one from the Materials Project", "space_group": "P2_12_12_1", "cell": {"a": 5.693, "b": 7.549, "c": 9.687}, "sites": [["Ca", "4a", 0.0184, 0.1674, 0.1735], ["Cu", "4a", 0.2494, 0.7485, 0.9985], ["As", "4a", 0.02, 0.5925, 0.6694], ["O", "4a", 0.0009, 0.1333, 0.4228], ["O", "4a", 0.0007, 0.9102, 0.954], ["O", "4a", 0.0914, 0.7612, 0.5612], ["O", "4a", 0.2458, 0.1037, 0.7515], ["O", "4a", 0.2492, 0.4318, 0.2793]]}}, "notes_on_the_results": {"notes": ["DFT reaches this structure both by itself and after a learned potential has taken the relaxation's first steps. No distortion of lower symmetry was looked for, except any that an order of spins or orbitals brings, so the crystal may be unstable against one.", "The crystal's relaxation moved far from the starting structure.", "Through its 7 O, Ca shares edges with 2 Ca, 2 Cu and 1 As, and corners with 2 Ca, 2 Cu and 4 As. Through its 6 O, Cu shares edges with 2 Ca and 2 Cu, and corners with 2 Ca and 4 As. Through its 4 O, As shares an edge with 1 Ca, and corners with 4 Ca and 4 Cu.", "The relaxed crystal is itself among the listed phases, one from the Materials Project, and the Materials Project or the COD lists a sample in its space group. But such lists sometimes leave out a sample's hydrogen, and with so much oxygen that one may really be a hydrate or a hydroxide, so this crystal needn't have been made.", "No lower state came from starting with parallel or opposed spins.", "The band gap is indirect, from the zone-boundary point k = (0, 0.5, 0) to the zone-boundary point k = (0.5, 0, 0.5). The least direct gap lies at Γ. Here k is in the reciprocal axes of the conventional cell."]}, "run_times": {"relaxation_and_ground_state": ["The learned potential PET-MAD, first guess at the structure, which DFT may not use (32 atoms): 19 s on 4 vCPUs (Intel Xeon).", "r²SCAN single point, 3 runs (32 atoms): from 54 s (54 k-points, light settings) to 2.1 min (24 k-points, spin-polarised) on 4 vCPUs (Intel Xeon), summing to 4.6 min.", "r²SCAN single point, 4 runs (32 atoms): from 33 s (90 k-points) to 41 s (128 k-points) on 16 vCPUs (Intel Xeon), summing to 2.4 min.", "r²SCAN relaxation, 2 runs (32 atoms): 24 s (24 k-points, 8 steps) and 61 s (54 k-points, 7 steps) on 16 vCPUs (Intel Xeon).", "r²SCAN single point with band energies, 2 runs (32 atoms, 60 k-points): 39 s (bands at 29 k-points) and 77 s (bands at 89 k-points) on 16 vCPUs (Intel Xeon).", "Together these used 1.9 vCPU-hours."]}}